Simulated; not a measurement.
{"formula": "Ca3P2", "space_group": "C2/m", "property": "lattice thermal conductivity", "of": {"temperature_K": 600}, "method": {"name": "the phonons' Boltzmann equation with three-phonon, four-phonon and isotope scattering, and wave-like tunnelling between branches, on forces from r²SCAN+rVV10", "program": "The DFT code, phono3py 4.13 and FourPhonon 1.3, with our own scripts for the force constants", "known_error": "In our test of r²SCAN near 300 K on 7 crystals with such strongly damped phonons, it was typically a factor of 1.4 from the measured value, and mostly too low."}, "notes": ["The conductivity is a mean over directions, for the perfect lattice as it is at 0 K, whether or not that survives to this temperature.", "The force constants were fitted to the forces in 92 randomly displaced supercells, with Born charges found by perturbation theory with r²SCAN.", "The strongest bonds set the cubic forces' share, which says little of a loosely held atom.", "The carriers' medians are weighted by the heat that each mode carries, and that of the free path needn't be the product of the other two. These medians follow whichever modes still carry the heat, so more scattering can raise them.", "Branches are counted from the lowest at each wavevector.", "The phonons' mesh has 450 wavevectors, and a listed mode's share of the heat is that of all its equivalent wavevectors together. The modes nearest Γ also stand for the longer waves that the mesh misses, so their shares, and those of the lowest frequencies, depend on the mesh.", "Tunnelling between branches is in the conductivity, and is left out of the shares of the heat and of the medians.", "An element's sites are numbered in the order in which the structure lists them.", "Wavevectors q are in the reciprocal axes of the conventional cell.", "The remaining notes are on the crystal's structure and ground state.", "The gap in r²SCAN+rVV10 is typically 20 to 30% too narrow, by our tests."], "caution": "Some of these results are doubtful; see the notes after them.", "structure": {"cell": {"a": 16.991, "b": 4.459, "c": 10.763, "beta": 98.31}, "sites": [["Ca", "2a", 0, 0, 0], ["Ca", "4i", 0.0278, 0, 0.6596], ["Ca", "4i", 0.2945, 0, 0.3728], ["Ca", "4i", 0.3265, 0, 0.0271], ["Ca", "4i", 0.3705, 0, 0.712], ["P", "4i", 0.1395, 0, 0.4831], ["P", "4i", 0.182, 0, 0.1369], ["P", "4i", 0.4666, 0, 0.186]], "relaxed_in": "r²SCAN+rVV10", "starting_structure": "a calculated one from the Open Quantum Materials Database"}, "values": {"conductivity_W_per_m_K": 1.5, "conductivity_by_axis_W_per_m_K": {"a": 1.5, "b": 1.5, "c": 1.5}, "isotopically_pure_conductivity_W_per_m_K": 1.5, "conductivity_in_100_nm_grains_W_per_m_K": 1.3, "frequency_below_which_heat_is_carried_in_100_nm_grains_cm-1": {"50%": 65, "90%": 187}, "percent_of_heat_by_the_lowest_three_branches_in_100_nm_grains": 54, "lattice_thermal_diffusivity_mm2_per_s": 0.98, "isochoric_heat_capacity_MJ_per_m3_K": 1.51, "heat_carriers": {"median_free_path_nm": 13, "median_speed_km_per_s": 3.4, "median_lifetime_ps": 3.5, "percent_of_heat_capacity_that_carries_half_the_heat": 0.57}, "frequency_below_which_heat_is_carried_cm-1": {"50%": 53, "90%": 168}, "percent_of_heat_by_frequency_cm-1": {"0 to 25": 10, "25 to 50": 36, "50 to 75": 18, "75 to 100": 12, "100 to 125": 6, "125 to 150": 5, "150 to 175": 3, "175 to 200": 3, "200 to 225": 1, "over 225": 5}, "percent_of_heat_by_branch": {"1": 14, "2": 31, "3": 17, "4": 9, "5": 4, "6": 2, "7 to 45": 23}, "modes_that_carry_the_most_heat": [{"branch": 2, "at": "q = (0, 1/15, 0)", "equivalent_wavevectors": 2, "frequency_cm-1": 20, "speed_km_per_s": 4.0, "lifetime_ps": 48, "percent_of_heat": 4.6}, {"branch": 2, "at": "q = (1/3, 0, 0)", "equivalent_wavevectors": 2, "frequency_cm-1": 26, "speed_km_per_s": 3.9, "lifetime_ps": 34, "percent_of_heat": 4.6}, {"branch": 3, "at": "q = (0, 0, 1/5)", "equivalent_wavevectors": 2, "frequency_cm-1": 41, "speed_km_per_s": 6.4, "lifetime_ps": 11, "percent_of_heat": 4.0}, {"branch": 2, "at": "q = (0, 1/15, 1/5)", "equivalent_wavevectors": 4, "frequency_cm-1": 29, "speed_km_per_s": 3.8, "lifetime_ps": 16, "percent_of_heat": 3.1}, {"branch": 2, "at": "q = (1/3, 1/15, −1/5)", "equivalent_wavevectors": 4, "frequency_cm-1": 38, "speed_km_per_s": 3.9, "lifetime_ps": 12, "percent_of_heat": 2.5}, {"branch": 2, "at": "q = (0, 0, 1/5)", "equivalent_wavevectors": 2, "frequency_cm-1": 20, "speed_km_per_s": 3.4, "lifetime_ps": 18, "percent_of_heat": 1.8}, {"branch": 3, "at": "q = (0, 1/15, 1/5)", "equivalent_wavevectors": 4, "frequency_cm-1": 48, "speed_km_per_s": 5.9, "lifetime_ps": 3.8, "percent_of_heat": 1.8}, {"branch": 3, "at": "q = (1/3, 0, 0)", "equivalent_wavevectors": 2, "frequency_cm-1": 35, "speed_km_per_s": 5.4, "lifetime_ps": 6.8, "percent_of_heat": 1.8}], "heat_capacity_weighted_anharmonic_linewidth_percent_of_frequency": 6.3, "cubic_forces_at_classical_thermal_displacements_percent_of_harmonic": 25, "four_phonon_percent_of_heat_carrying_phonons_scattering": 15, "tunnelling_percent_of_conductivity": 29}, "ground_state": {"method": "r²SCAN+rVV10", "program": "dft", "energy_above_hull_meV_per_atom": 0, "magnetic_order": "none"}, "notes_on_the_results": {"notes": ["The conductivity would be 20% higher without four-phonon scattering, and unchanged in the relaxation-time approximation.", "Our own correction for the longest sound waves, which phono3py's mesh samples poorly, gives 11% of the conductivity.", "The grains' walls are taken to scatter every phonon. The conductivity in grains includes 0.44 W/(m K) of tunnelling, which was calculated again with the walls' scattering added to the modes' widths.", "Tunnelling isn't calculated again for the mean values without four-phonon scattering and with one isotope of each element, but is held at 0.44 W/(m K).", "By the fitted force constants, the lowest optical mode at Γ is 57 cm⁻¹, with 70% of its kinetic energy on Ca (38% on Ca3 and 17% on Ca2) and 30% on P (25% on P3); and the lowest mode of the waves that double the cell, at q = (0, 0, 1/2), is 46 cm⁻¹, moving the atoms mostly along a, with 76% of its kinetic energy on Ca (37% on Ca3 and 28% on Ca2) and 24% on P (20% on P1). A mode can be low because its atoms are heavy, so these shares needn't show which atom is held most loosely.", "At 600 K its phonons are strongly damped. Heat then also shifts their frequencies, which is left out, and can change the value by a third or more.", "A separate calculation of its harmonic spectrum, by frozen waves, found no imaginary mode at its own wavevectors."]}, "run_times": {"this_property": ["Drawing of randomly displaced supercells: 1 s on 4 vCPUs (AMD EPYC).", "r²SCAN+rVV10 single point, 96 runs: from 10 s (45 atoms, 8 k-points) to 33 s (75 atoms, 9 k-points) on 16 vCPUs (AMD EPYC), summing to 26 min.", "r²SCAN DFPT permittivity and Born charges with their ground state (15 atoms, 48 k-points, further k-points of its own for the field's response): 29 s on 16 vCPUs (AMD EPYC).", "phono3py and FourPhonon, phonon Boltzmann transport with three-phonon scattering and randomly sampled four-phonon processes, after a fit of force constants to given forces (15 atoms, 450 three-phonon q-points): 6.8 min on 16 vCPUs (AMD EPYC).", "Together these used 8.8 vCPU-hours."]}}